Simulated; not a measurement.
{"formula": "K2NaTcO4", "space_group": "I-4", "property": "orbital make-up of the electronic states", "method": {"name": "r²SCAN, with Löwdin's projections of the states", "program": "our DFT code", "known_error": "In our tests on 61 crystals, our DFT code and VASP agreed within 0.05 eV on a centre and 1 point on a share nine times in ten, but another choice of orbitals often changes a share by 10 to 60% of itself, and typically moves a centre by 0.1 eV, or by 0.3 for an early metal's d and 0.7 for a metal's p."}, "notes": ["Our DFT code projects the states on free atoms' orbitals, made orthogonal by Löwdin's method, and our own script averages over energy, so counts and shares are approximate.", "A shell's centre is the mean energy of the middle 80% of its filled states, over all its element's atoms, and its marks are the means around their 10% and 90% points. Its count includes its share of the bonds, so a formally empty shell has one too.", "What a shell has below the lowest energy that is counted, as in the 2s bands of N, O and F, is left out, so its count can be short.", "Energies are from the valence-band top, and states are counted down to −12 eV, or −17 for K 3p. A shell may have gaps between its marks, so its centre is a mean and needn't be a level. Weight in a distant band can pull a mark far out, and the centre too.", "The shares of the highest filled and the lowest empty state are means over any states that are degenerate with them. Those within 0.3 eV can differ, since a flatter band nearby can outweigh that state.", "The rest of the states lies in shells that aren't named, such as most elements' outer s, or in no orbital, as between the atoms. Most metals' empty p shells aren't projected on, so their neighbours' counts and shares take in part of that weight."], "structure": {"cell": {"a": 6.046, "c": 7.365}, "sites": [["K", "2a", 0, 0, 0], ["K", "2c", 0, 0.5, 0.25], ["Na", "2b", 0, 0, 0.5], ["Tc", "2d", 0, 0.5, 0.75], ["O", "8g", 0.1666, 0.2736, 0.6651]], "relaxed_in": "r²SCAN", "starting_structure": "a calculated one from the Alexandria database"}, "values": {"filled_shells": {"K 3p": {"electrons_per_atom": 5.9, "centre_eV": -14.25, "lower_mark_eV": -14.5, "upper_mark_eV": -14.1}, "Tc 4d": {"electrons_per_atom": 4.7, "centre_eV": -4.99, "lower_mark_eV": -6.6, "upper_mark_eV": -0.1}, "O 2p": {"electrons_per_atom": 4.9, "centre_eV": -4.18, "lower_mark_eV": -6.2, "upper_mark_eV": -2.7}}, "shares_within_0.3_eV_of_the_valence_band_top_percent": {"Tc 4d": 49, "O 2p": 33, "the rest": 17}, "shares_within_0.3_eV_of_the_conduction_band_bottom_percent": {"Tc 4d": 56, "O 2p": 35, "the rest": 9}, "shares_of_the_highest_filled_state_percent": {"Tc 4d": 43, "O 2p": 34, "the rest": 22}, "shares_of_the_lowest_empty_state_percent": {"Tc 4d": 57, "O 2p": 29, "the rest": 14}}, "ground_state": {"method": "r²SCAN", "program": "our DFT code", "energy_above_hull_meV_per_atom": 42, "magnetic_order": "none"}, "notes_on_the_results": {"notes": ["The highest energy at which K 3p holds most of the states is −13.99 eV, and the next band begins 7.05 eV above that.", "The remaining notes are on the crystal's structure and ground state.", "At its size, the gap in r²SCAN is typically 20 to 40% too narrow, by our tests, and can be under half the real one."]}, "run_times": {"this_property": ["Our DFT code, r²SCAN single point with density of states (8 atoms, 7×7×7 k-mesh, 13×13×13 k-mesh for the density of states): 29 s on 16 vCPUs (Intel Xeon)."]}}